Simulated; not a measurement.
{"formula": "Cu2CdGeSe4", "space_group": "I-42m", "property": "Seebeck coefficient against doping and temperature", "of": {"carriers": "electrons"}, "method": {"name": "Boltzmann equation at a constant relaxation time, on r²SCAN's bands with spin–orbit coupling", "program": "The DFT code and BoltzTraP2 26.3.1", "known_error": "In our tests on six undoped semimetals at 300 K, it had the wrong sign in four, and missed the measured coefficients by 9 to 177 μV/K. In our tests on 18 doped crystals with gaps under 1 eV in r²SCAN, it missed 76 measured coefficients by 24 μV/K in the median, and nine in ten by under 100."}, "notes": ["BoltzTraP2 interpolated the bands from 138 k-points that symmetry leaves distinct, and misses further points near the edges by about 2 meV.", "The undoped values hang on the gap, and the coefficient above all on the assumption that electrons and holes have the same relaxation time.", "Each mass is that of one parabolic band with as many electrons and the same conductivity or Seebeck coefficient. Those are of the electrons alone, and count the undoped crystal's own among them.", "The values without an axis are for grains of all orientations side by side.", "While one sign of carrier conducts, the coefficient depends on how the relaxation time changes with energy, and not on its length. The second set of values has scattering in proportion to the density of states, which in doped crystals missed measurements by more, nearly always falling short, and sometimes had the wrong sign.", "Doping only moves the Fermi level in the static crystal's bands, which is crude at 10²¹ per cm³. Phonon drag and polarons are left out, and whether the crystal can be so doped or so heated isn't calculated.", "The remaining notes are on the crystal's structure and ground state.", "r²SCAN puts Cu's and Ag's filled d levels too high, so such a compound's gap is typically 0.6 to 1.1 eV too narrow, and can close."], "caution": "Some of these results are doubtful; see the notes after them.", "values": {"net_doping_per_cm3": [1e+18, 1e+19, 1e+20, 1e+21], "seebeck_coefficient_microvolt_per_K": {"300 K": [-118, -51, null, null], "600 K": [-105, -101, -82, null], "900 K": [-81, -113, -117, null]}, "seebeck_coefficient_with_scattering_by_density_of_states_microvolt_per_K": {"300 K": [-43, -2, null, null], "600 K": [-57, -14, 48, null], "900 K": [-44, -27, 39, null]}, "seebeck_coefficient_by_axis_microvolt_per_K": {"a": {"300 K": [-119, -51, null, null], "600 K": [-102, -102, -89, null], "900 K": [-77, -115, -127, null]}, "c": {"300 K": [-118, -50, null, null], "600 K": [-110, -99, -70, null], "900 K": [-88, -111, -98, null]}}, "conductivity_over_relaxation_time_1e18_per_ohm_m_s": {"300 K": [0.45, 2.4, null, null], "600 K": [0.91, 2.2, 10, null], "900 K": [2.0, 2.6, 9.3, null]}, "conductivity_over_relaxation_time_by_axis_1e18_per_ohm_m_s": {"a": {"300 K": [0.41, 2.2, null, null], "600 K": [0.85, 2.1, 10, null], "900 K": [1.9, 2.5, 9.2, null]}, "c": {"300 K": [0.52, 2.7, null, null], "600 K": [1.0, 2.5, 11, null], "900 K": [2.2, 2.9, 9.6, null]}}, "undoped_seebeck_coefficient_microvolt_per_K": {"300 K": -154, "600 K": -93, "900 K": -75}, "undoped_seebeck_coefficient_with_scattering_by_density_of_states_microvolt_per_K": {"300 K": -129, "600 K": -65, "900 K": -47}, "undoped_seebeck_coefficient_by_axis_microvolt_per_K": {"a": {"300 K": -150, "600 K": -88, "900 K": -70}, "c": {"300 K": -160, "600 K": -101, "900 K": -83}}, "undoped_conductivity_over_relaxation_time_1e18_per_ohm_m_s": {"300 K": 0.13, "600 K": 0.82, "900 K": 2.0}, "undoped_conductivity_over_relaxation_time_by_axis_1e18_per_ohm_m_s": {"a": {"300 K": 0.12, "600 K": 0.76, "900 K": 1.9}, "c": {"300 K": 0.15, "600 K": 0.93, "900 K": 2.2}}, "undoped_carriers_of_each_sign_per_cm3": {"300 K": 2.4e+17, "600 K": 2.5e+18, "900 K": 9e+18}, "fermi_level_above_the_conduction_band_bottom_eV": {"300 K": [0.07, 0.23, null, null], "600 K": [0.1, 0.21, 0.49, null], "900 K": [0.15, 0.2, 0.45, null]}, "conductivity_mass_in_electron_masses": {"300 K": [0.065, 0.12, null, null], "600 K": [0.097, 0.13, 0.27, null], "900 K": [0.15, 0.17, 0.3, null]}, "seebeck_mass_in_electron_masses": {"300 K": [0.046, 0.08, null, null], "600 K": [0.066, 0.088, 0.31, null], "900 K": [0.11, 0.12, 0.32, null]}, "highest_power_factor_over_relaxation_time_1e10_W_per_m_K2_s": {"300 K": 1.7, "600 K": 7.1, "900 K": 15}, "doping_at_that_power_factor_per_cm3": {"300 K": 8e+19, "600 K": 1e+20, "900 K": 2e+20}, "seebeck_coefficient_at_that_power_factor_microvolt_per_K": {"300 K": -42, "600 K": -82, "900 K": -112}, "with_a_coefficient_of_at_least_100_microvolt_per_K": {"highest_power_factor_over_relaxation_time_1e10_W_per_m_K2_s": {"300 K": 0.64, "600 K": 2.3}, "doping_at_that_power_factor_per_cm3": {"300 K": 2e+18, "600 K": 1e+19}, "seebeck_coefficient_at_that_power_factor_microvolt_per_K": {"300 K": -101, "600 K": -101}}, "gap_of_these_bands_eV": 0.11}, "structure": {"cell": {"a": 5.774, "c": 11.083}, "sites": [["Cu", "4d", 0, 0.5, 0.25], ["Cd", "2a", 0, 0, 0], ["Ge", "2b", 0, 0, 0.5], ["Se", "8i", 0.2306, 0.2306, 0.3647]], "relaxed_in": "r²SCAN", "starting_structure": "a calculated one from the Materials Project"}, "ground_state": {"method": "r²SCAN", "program": "dft", "energy_above_hull_meV_per_atom": 3, "magnetic_order": "none"}, "notes_on_the_results": {"notes": ["The undoped crystal's own electrons and holes change the coefficient by 10 μV/K or more up to 10¹⁸ per cm³ at 600 K and up to 10¹⁹ at 900 K, and the second set's often at heavier doping and lower temperature too. Those values hang on the gap, and on giving electrons and holes the same relaxation time. r²SCAN usually makes a gap too narrow. HSE06 gives these bands a gap of 0.82 eV.", "The bands have a gap of 0.11 eV, against a gap of 0.16 eV without spin–orbit coupling. A narrow gap or an overlap can change much with the method, and these results with it.", "Within 0.3 eV of their bottom, the conduction bands have minima at Γ (one valley).", "A null Seebeck coefficient at one doping is where the Fermi level would lie over 0.5 eV beyond the gap, which wasn't calculated.", "The highest power factor is sought among the dopings of 10¹⁷ to 10²¹ per cm³ that give the coefficient the carriers' own sign, and leave the Fermi level within 0.5 eV of the gap. At 300, 600 and 900 K it is still rising at one of those limits. At 300 and 600 K its coefficient is under 100 μV/K in size, so the carriers' own conduction of heat would leave a poor thermoelectric.", "The remaining notes are on the crystal's structure and ground state.", "Learned potentials relaxed some other structures of this formula and put them higher, and DFT didn't calculate them, so one may still be lower."]}, "run_times": {"this_property": ["r²SCAN+SOC single point with band energies, 4 runs (8 atoms, 5×5×5 k-mesh): from 31 s (bands at 27 k-points) to 1.8 min (bands at 57 k-points) on 16 vCPUs (AMD EPYC), summing to 3.5 min.", "BoltzTraP2, band interpolation and Boltzmann transport (8 atoms, 10 bands, 138 irreducible k-points): 8 s on 4 vCPUs (AMD EPYC).", "BoltzTraP2, band interpolation and search for valleys (8 atoms, 10 bands, 138 irreducible k-points): 8 s on 4 vCPUs (AMD EPYC).", "Together these used 57 vCPU-minutes."]}}